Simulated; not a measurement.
{"formula": "ScIrSn", "space_group": "P6_3/mmc", "property": "relaxed structure and formation energy", "method": {"name": "r²SCAN", "program": "our DFT code", "known_error": "On alloys and other crystals with few anions or none in our tests, it missed measured formation enthalpies by 0.05 eV per atom and volumes by 1.5% on average. Its competing phases and elements may have used any of our builds. Put on one zero, their energies agreed within 0.13 meV per atom in nine of ten, but about one magnetic run in fifty ended in another state."}, "notes": ["A learned potential took the relaxation's first steps, and DFT finished it. No distortion of lower symmetry was looked for, except any that an order of spins or orbitals brings, so the crystal may be unstable against one.", "The values with spin–orbit coupling rest on a further run, with no atom moved. All the others leave it out. In our tests on six compounds, our DFT code and VASP differed by 0.01 eV per atom on average in the coupling's effect on the formation energy.", "The hull is built from a list of measured and predicted phases of these elements, in the same method. Most of those were relaxed by a learned potential and then loosely by DFT, which in a few left the potential's cell as it was.", "In our tests the cohesive energies of 22 transition metals missed by 0.4 eV per atom on average, and a compound carries its elements' errors in proportion.", "The states at the Fermi level are averaged over about 0.1 eV.", "The formation energy is relative to hcp Sc (ferromagnetic in r²SCAN, unlike the real metal; the moments lower that metal by about 40 meV per Sc atom), fcc Ir and grey Sn.", "r²SCAN puts grey tin, the reference for Sn, about 0.1 eV per atom too far below white tin, the metal (against the real difference in Mehl et al., arXiv:2010.07168). So a metal's formation energy can be about 0.1 eV too high for each Sn atom, as our fit to measured intermetallics also finds, with a wide scatter. That changes its energy above the hull only where elemental Sn is a competing phase."], "structure": {"cell": {"a": 4.596, "c": 6.075}, "sites": [["Sc", "2a", 0, 0, 0], ["Ir", "2c", "1/3", "2/3", 0.25], ["Sn", "2d", "1/3", "2/3", 0.75]], "relaxed_in": "r²SCAN", "before_relaxation": {"source": "a calculated one from the Alexandria database", "space_group": "P6_3/mmc", "cell": {"a": 4.638, "c": 6.033}, "sites": [["Sc", "2a", 0, 0, 0], ["Ir", "2c", "1/3", "2/3", 0.25], ["Sn", "2d", "1/3", "2/3", 0.75]]}}, "values": {"formation_energy_eV_per_atom": -0.8, "energy_above_hull_meV_per_atom": 61, "cohesive_energy_eV_per_atom": 5.6, "band_gap_eV": 0.0, "states_at_fermi_level_per_eV_per_atom": 0.4, "unenhanced_sommerfeld_coefficient_mJ_per_K2_per_mol_of_atoms": 0.94, "density_g_per_cm3": 10.63, "volume_Å3_per_atom": 18.52, "magnetic_order": "none", "formation_energy_with_spin_orbit_eV_per_atom": -0.789, "band_gap_with_spin_orbit_eV": 0.0, "states_at_fermi_level_with_spin_orbit_per_eV_per_atom": 0.4, "dimensions_of_bonding": 3, "is_polar": false, "nearest_neighbours_Å": {"Ir–Sn": 2.65, "Sc–Sc": 3.04}, "neighbours": {"Sc": "2 Sc at 3.04 Å, 6 Ir at 3.06 Å and 6 Sn at 3.06 Å", "Ir": "5 Sn (3 at 2.65 and 2 at 3.04 Å) and 6 Sc at 3.06 Å", "Sn": "5 Ir (3 at 2.65 and 2 at 3.04 Å) and 6 Sc at 3.06 Å"}, "lowest_mixture_of_other_formulas": [{"formula": "Sc3Ir2Sn3", "space_group": "P-62m", "share_of_atoms": 0.533, "formation_energy_eV_per_atom": -0.803, "structure_is_from": "Alexandria"}, {"formula": "Sc2Ir3Sn2", "space_group": "R3m", "share_of_atoms": 0.467, "formation_energy_eV_per_atom": -0.841, "structure_is_by_analogy": true}], "energy_above_that_mixture_meV_per_atom": 20}, "notes_on_the_results": {"notes": ["The crystal lies 61 meV per atom above another structure of this formula, one built by analogy with a form of LuIrSn, in space group P-62m. That structure has a formation energy of −0.862 eV per atom and 18.8 Å³ per atom, and is listed with 9 atoms in its primitive cell. On its own mesh of k-points, that structure's gap is zero in r²SCAN.", "No lower state came from starting with parallel or opposed spins."]}, "run_times": {"relaxation_and_ground_state": ["The learned potential PET-MAD, first guess at the structure, which DFT may not use (6 atoms): 13 s on 4 vCPUs (AMD EPYC).", "Our DFT code, r²SCAN single point, 8 runs: from 5 s (6 atoms, 100 k-points, spin-polarised) to 18 s (6 atoms, 384 k-points, spin-polarised, light settings) on 4 vCPUs (Intel Xeon), summing to 84 s.", "Our DFT code, r²SCAN single point, 3 runs (12 atoms, 192 k-points, spin-polarised, light settings): 6 to 16 s each on 16 vCPUs, summing to 37 s.", "Our DFT code, r²SCAN relaxation (6 atoms, 384 k-points, 5 steps): 10 s on 4 vCPUs (Intel Xeon).", "Our DFT code, r²SCAN relaxation (6 atoms, 968 k-points, 5 steps): 11 s on 16 vCPUs (Intel Xeon).", "Our DFT code, r²SCAN single point with band energies (6 atoms, 567 k-points, bands at 162 k-points): 14 s on 4 vCPUs (Intel Xeon).", "Our DFT code, r²SCAN single point with density of states (6 atoms, 245 k-points, 1,960-point k-mesh for the density of states): 9 s on 4 vCPUs (Intel Xeon).", "Our DFT code, r²SCAN+SOC single point with density of states (6 atoms, 245 k-points, 1,960-point k-mesh for the density of states): 12 s on 16 vCPUs (Intel Xeon).", "Together these used 25 vCPU-minutes."]}}